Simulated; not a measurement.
{"formula": "EuGa2Se2S2", "space_group": "Cccm", "property": "magnetic ordering temperature, exchange couplings and magnons", "method": {"name": "r²SCAN+U (U = 5.4 eV on Eu) linear response, with a classical Monte Carlo", "program": "The DFT code and UppASD 6.0.2", "known_error": "It gave 0.5 to 2.9 times the measured one, and came within a quarter for none."}, "notes": ["These values belong to the calculated collinear order, which may well not be the real one, and another order would have others.", "The spins are turned slightly, with all the electrons free to relax, and the energy is mapped on E = −Σ J e·e over pairs of unit vectors, so a positive J favours parallel spins.", "The model leaves out anisotropy, which can hold a collinear order against a small gain.", "The Curie–Weiss temperature is much rougher than an ordering temperature, and can have the wrong sign where couplings compete.", "A coupling's neighbours are the number of such pairs that an atom of its first site has, on average.", "With the same couplings, quantum spins S would have mean-field and Curie–Weiss temperatures (S + 1)/S times as large as these classical ones.", "The model leaves out the spins' dipolar energy, which matters where they order at a few kelvin.", "With a U the couplings and magnons may still be too strong. Classical spins order too low, which can hide that in the temperature.", "The remaining notes are on the crystal's structure and ground state.", "r²SCAN can make the volume of a compound of divalent Eu 5% too small.", "r²SCAN puts europium's filled 4f states too high, so the real gap may be much wider than r²SCAN's.", "r²SCAN+rVV10 can choose the wrong magnetic order, or give one to a crystal that really has none."], "caution": "Some of these results are doubtful; see the notes after them.", "structure": {"cell": {"a": 6.154, "b": 10.471, "c": 10.572}, "sites": [["Eu", "4a", 0, 0, 0.25], ["Ga", "8l", 0.0061, 0.2648, 0], ["Se", "8k", 0.25, 0.25, 0.3274], ["S", "8l", 0.2276, 0.0846, 0]], "relaxed_in": "r²SCAN+rVV10", "starting_structure": "a calculated one, made by putting other elements into a structure from the Materials Project or the Crystallography Open Database and relaxing it with the learned potential PET-OMat"}, "values": {"neel_temperature_K": null, "mean_field_temperature_K": null, "curie_weiss_temperature_K": -4.6, "model_keeps_the_order": false, "magnon_bandwidth_meV": null, "mean_spins_with_what_they_induce_μB": {"Eu": 7.0}, "chief_couplings": [{"pair": "Eu–Eu", "distance_Å": 5.29, "neighbours": 2, "spins": "opposed", "J_meV": 0.01}, {"pair": "Eu–Eu", "distance_Å": 6.07, "neighbours": 4, "spins": "opposed", "J_meV": -0.29}]}, "ground_state": {"method": "r²SCAN+rVV10", "program": "dft", "energy_above_hull_meV_per_atom": 17, "magnetic_order": "antiferromagnetic", "kind_of_order_is_decided_in_this_method": false}, "notes_on_the_results": {"notes": ["Europium's couplings are weak, so they can be sensitive to the PAW data, to the U, and to the orbitals on which that acts, which here are orthogonalised pseudo-atomic ones.", "In this calculation it is an insulator.", "All of one atom's couplings add up to: Eu +1.03 meV. In such a sum each counts as positive where it favours this order. The model fades them out between 7 and 14 Å, and each sum is of the faded ones, though the chief couplings are given whole. In the model, parallel spins lie 1.1 meV per spin above this order, with the structure held.", "Cooled in UppASD, the model ends in another collinear order, 0.10 meV per spin below this order. That gain is 16.7% of the cooled state's energy. In that state the Eu–Eu pairs at 8.05 Å that are parallel in this order have a mean cosine of −1.00, and the Eu–Eu pairs at 8.11 Å that are opposed in this order have a mean cosine of +1.00.", "In a classical Monte Carlo (UppASD) the cooled state orders at 3.1 K, against 4.8 K in mean field. Since that state isn't the collinear order that was calculated, neither of its temperatures is given as a value.", "The response is on a k-mesh of 45 points, with a smearing of 0.05 eV.", "The remaining notes are on the crystal's structure and ground state.", "The magnetic order is undecided, since the lowest states are too close to rank with confidence.", "The gap depends on the order: in r²SCAN+rVV10 and on the same k-points, another state, with a net moment of 7.0 μB per formula unit, has a gap that is 0.07 eV narrower."]}, "run_times": {"this_property": ["r²SCAN+U single point (28 atoms, 24 k-points, spin-polarised, light settings): 14 s on 16 vCPUs (Intel Xeon).", "r²SCAN+U single point with exchange couplings (28 atoms, 45 k-points, spin-polarised): 12 min on 16 vCPUs (Intel Xeon).", "UppASD, classical Heisenberg Monte Carlo temperature scan with the model's ground state (4 spins and 140 couplings per cell, supercells of some thousands of spins): 1.9 min on 2 vCPUs (AMD EPYC).", "Together these used 3.4 vCPU-hours."]}}